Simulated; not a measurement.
{"formula": "Gd3CuSnS7", "space_group": "P6_3", "property": "Bader charges", "method": {"name": "r²SCAN, with Bader's analysis of the density", "program": "our DFT code", "known_error": "In our tests on over 100 crystals, our DFT code's and VASP's mean charges of an element differed by 0.01 e in the median, and by about 0.3 e at most, in perchlorates, where our DFT code's match a calculation with all the electrons."}, "notes": ["Sites are numbered by element in the order of the structure's list, and are given only where an element's atoms differ by 0.05 e or more.", "A Bader charge is not an oxidation state: in a salt it's usually smaller, and in an alloy it also counts how the atoms share the space.", "Our own script averages the atoms' charges, and gives any maximum of the density on a bond between two like atoms of a non-metal or metalloid to those atoms.", "The values leave out spin–orbit coupling.", "The remaining notes are on the crystal's structure and ground state.", "The gap in r²SCAN is typically 20 to 30% too narrow, by our tests.", "r²SCAN can choose the wrong magnetic order, or give one to a crystal that really has none."], "caution": "The crystal's structure or ground state is in some doubt; see the notes after the results.", "values": {"mean_charges_e": {"Gd": 1.96, "Cu": 0.39, "Sn": 1.61, "S": -1.13}, "charges_of_unlike_sites_e": {"S1": -1.08, "S2": -1.08, "S3": -1.19}, "mean_basin_volumes_Å3": {"Gd": 16.8, "Cu": 13.6, "Sn": 16.3, "S": 25.9}}, "structure": {"cell": {"a": 9.825, "c": 6.261}, "sites": [["Gd", "6c", 0.151, 0.3601, 0], ["Cu", "2a", 0, 0, 0.1086], ["Sn", "2b", "1/3", "2/3", 0.4331], ["S", "2b", "1/3", "2/3", 0.8132], ["S", "6c", 0.0836, 0.5622, 0.2573], ["S", "6c", 0.1133, 0.2588, 0.5777]], "relaxed_in": "r²SCAN", "starting_structure": "a calculated one from the Materials Project"}, "ground_state": {"method": "r²SCAN", "program": "our DFT code", "energy_above_hull_meV_per_atom": 0, "magnetic_order": "ferrimagnetic", "kind_of_order_is_decided_in_this_method": false}, "notes_on_the_results": {"notes": ["The remaining notes are on the crystal's structure and ground state.", "The magnetic order is undecided, since the lowest states are too close to rank with confidence."]}, "run_times": {"this_property": ["Our DFT code, r²SCAN single point with Bader charges (24 atoms, 96 k-points, spin-polarised): 2.9 min on 16 vCPUs (AMD EPYC)."]}}